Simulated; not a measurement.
{"formula": "C20H24CdCl2N4O10", "space_group": "P-1", "property": "orbital make-up of the electronic states", "method": {"name": "r²SCAN+rVV10, with Löwdin's projections of the states", "program": "our DFT code", "known_error": "In our tests on 61 crystals, our DFT code and VASP agreed within 0.05 eV on a centre and 1 point on a share nine times in ten, but another choice of orbitals often changes a share by 10 to 60% of itself, and typically moves a centre by 0.1 eV, or by 0.3 for an early metal's d and 0.7 for a metal's p."}, "notes": ["Our DFT code projects the states on free atoms' orbitals, made orthogonal by Löwdin's method, and our own script averages over energy, so counts and shares are approximate.", "A shell's centre is the mean energy of the middle 80% of its filled states, over all its element's atoms, and its marks are the means around their 10% and 90% points. Its count includes its share of the bonds, so a formally empty shell has one too.", "What a shell has below the lowest energy that is counted, as in the 2s bands of N, O and F, is left out, so its count can be short.", "In our tests against measurement (in arXiv:1505.05245 and arXiv:2007.11150), r²SCAN put the d states of Zn and Cd 1.6 to 3.2 eV too high.", "Energies are from the valence-band top, and states are counted down to −12 eV, or −17 for Cd 4d. A shell may have gaps between its marks, so its centre is a mean and needn't be a level. Weight in a distant band can pull a mark far out, and the centre too.", "The shares of the highest filled and the lowest empty state are means over any states that are degenerate with them. Those within 0.3 eV can differ, since a flatter band nearby can outweigh that state.", "The rest of the states lies in shells that aren't named, such as most elements' outer s, or in no orbital, as between the atoms. Most metals' empty p shells aren't projected on, so their neighbours' counts and shares take in part of that weight.", "The remaining notes are on the crystal's structure and ground state.", "In a crystal of molecules, the gap in r²SCAN+rVV10 was typically 35 to 45% narrower than by G₀W₀ in our tests."], "structure": {"cell": {"a": 6.998, "b": 9.335, "c": 9.578, "alpha": 79.94, "beta": 82.43, "gamma": 70.52}, "sites": [["N", "2i", 0.044, 0.1962, 0.0895], ["N", "2i", 0.2738, 0.1955, 0.455], ["H", "2i", -0.0122, 0.1688, 0.4648], ["H", "2i", 0.0427, 0.5631, 0.2198], ["H", "2i", 0.145, 0.0504, 0.5974], ["H", "2i", 0.0552, 0.3655, 0.5531], ["H", "2i", 0.1985, 0.0079, 0.4187], ["H", "2i", 0.2803, 0.2773, 0.6436], ["H", "2i", 0.2503, 0.5371, 0.7118], ["H", "2i", 0.3259, 0.1842, 0.9857], ["H", "2i", 0.3368, 0.4205, 0.0672], ["H", "2i", 0.2816, 0.4105, 0.4854], ["H", "2i", 0.4317, 0.663, 0.6237], ["H", "2i", 0.4465, 0.0712, 0.303], ["Cd", "1a", 0, 0, 0], ["C", "2i", 0.0439, 0.4582, 0.1852], ["C", "2i", 0.115, 0.7303, 0.8262], ["C", "2i", 0.1192, 0.5976, 0.7764], ["C", "2i", 0.144, 0.099, 0.4853], ["C", "2i", 0.2017, 0.249, 0.0533], ["C", "2i", 0.2076, 0.3803, 0.0993], ["C", "2i", 0.2206, 0.3204, 0.539], ["C", "2i", 0.281, 0.8023, 0.7902], ["C", "2i", 0.4304, 0.7544, 0.6792], ["C", "2i", 0.4295, 0.1672, 0.3586], ["O", "2i", 0.1054, 0.812, 0.2117], ["O", "2i", 0.2775, 0.9083, 0.8578], ["O", "2i", 0.3348, 0.6517, 0.3776], ["O", "2i", 0.4192, 0.8535, 0.2221], ["O", "2i", 0.4145, 0.6341, 0.1317], ["Cl", "2i", 0.3217, 0.7367, 0.2355]], "relaxed_in": "r²SCAN+rVV10", "starting_structure": "a measured one from the Crystallography Open Database"}, "values": {"filled_shells": {"N 2p": {"electrons_per_atom": 3.2, "centre_eV": -5.12, "lower_mark_eV": -9.4, "upper_mark_eV": -1.3}, "H 1s": {"electrons_per_atom": 0.7, "centre_eV": -5.99, "lower_mark_eV": -9.8, "upper_mark_eV": -3.6}, "Cd 4d": {"electrons_per_atom": 10.0, "centre_eV": -6.89, "lower_mark_eV": -7.9, "upper_mark_eV": -5.1}, "C 2p": {"electrons_per_atom": 2.8, "centre_eV": -5.5, "lower_mark_eV": -9.7, "upper_mark_eV": -1.9}, "O 2p": {"electrons_per_atom": 4.7, "centre_eV": -3.98, "lower_mark_eV": -8.6, "upper_mark_eV": -1.5}, "Cl 3p": {"electrons_per_atom": 1.4, "centre_eV": -8.6, "lower_mark_eV": -8.9, "upper_mark_eV": -6.7}}, "shares_within_0.3_eV_of_the_valence_band_top_percent": {"C 2p": 51, "N 2p": 24, "O 2p": 16, "H 1s": 6, "the rest": 1}, "shares_within_0.3_eV_of_the_conduction_band_bottom_percent": {"C 2p": 62, "N 2p": 22, "O 2p": 9, "H 1s": 2, "the rest": 4}, "shares_of_the_highest_filled_state_percent": {"C 2p": 54, "N 2p": 25, "O 2p": 13, "H 1s": 6, "the rest": 1}, "shares_of_the_lowest_empty_state_percent": {"C 2p": 62, "N 2p": 23, "O 2p": 10, "H 1s": 2, "the rest": 4}}, "ground_state": {"method": "r²SCAN+rVV10", "program": "our DFT code", "energy_above_hull_meV_per_atom": 494, "magnetic_order": "none"}, "notes_on_the_results": {"notes": ["The remaining notes are on the crystal's structure and ground state.", "Its volume ends 8% smaller than in the measured structure from which it began. The calculation leaves out thermal and zero-point expansion."]}, "run_times": {"this_property": ["Our DFT code, r²SCAN+rVV10 single point with density of states (61 atoms, 36 k-points, 378-point k-mesh for the density of states): 1.9 min on 16 vCPUs (AMD EPYC)."]}}